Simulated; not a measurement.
{"material": "amorphous Al₅₂Si₃₁B₁₇ oxide", "family": "silicate glasses and oxynitrides", "design": {"base": "Al", "second": "Si", "second_percent": 31, "third": "B", "third_percent": 17, "fourth": null, "fourth_percent": 0, "nitrogen": 0}, "nominal_atomic_percent": {"Al": 19.59, "B": 6.4, "O": 62.34, "Si": 11.68}, "method": "One cell of this glass, which learned potentials quenched from the melt and DFT then relaxed. One cell's values scatter about the glass's. Springs kept the hot anions from pairing. So fast a quench leaves more disorder than a real glass has, and the composition may really crystallise or unmix. VASP then calculated the cells in r²SCAN+rVV10 at one k-point, without spin. A cell counts as relaxed if no force is over 0.15 eV/Å. A learned potential proposes how the ions follow a strain or a field, and directions in which it slides are pinned. That can leave one cell's modulus a fifth too high. The moduli are Voigt's averages, an upper bound. Neighbours are counted within 1.32 times the cation's usual distance to its three nearest anions, and their means are over the cations. The mean bond length averages each kind of bond's median. The formation energy is from the elements' crystals and molecules, whose runs had their own cutoff and k-meshes, with no correction. The electrons' responses are plain r²SCAN's. The spectrum is of independent electrons on a finer mesh, with the empty bands raised by HSE06's shift. Tauc's line is fitted where α is 30,000 to 200,000 per cm, and no gap is given where it ends well below the cells' lowest transitions. The index is at 633 nm, from ε∞ in a finite field, with that spectrum's dispersion.", "check_against_measurements": {"summary": "Against measurements on dense films and bulk glasses of oxides and oxynitrides, this method's mean error, and its root-mean-square error in a change, were: density 1% low and 5% (45 cases); Young's modulus 18% low and 21% (29 cases); index 1% high and 3% (34 cases); dielectric constant κ 3% low and 37% (76 cases); Tauc gap 13% low and 23% (31 cases, and 1 with no value). Over amorphous materials of all sorts, they were 1% high and 2% for 50 bond lengths, and 1% high and 13% for 53 coordination numbers. No formation energy or thermal conductivity was compared.", "properties": {"density": {"bar": "met", "least_change_taken_as_resolved": "12%"}, "Young's modulus": {"bar": "missed, with an error in a change of 21% (23% among films), against a bar of 11% and 64% for predicting no change", "least_change_taken_as_resolved": "26%"}, "refractive index": {"bar": "missed, with an error in a change of 4.1% among films, against a bar of 3.5% and 19% for predicting no change", "least_change_taken_as_resolved": "7%"}, "dielectric constant κ": {"bar": "missed, with an error in a change of 37% (45% among films), against a bar of 15% and 90% for predicting no change", "least_change_taken_as_resolved": "45%"}, "Tauc gap": {"bar": "missed, with an error in a change of 23%, against a bar of 9% and 39% for predicting no change", "least_change_taken_as_resolved": "26%"}, "mean bond length": {"bar": "missed, with an error in a change of 2.7% among films, against a bar of 2% and 22% for predicting no change", "least_change_taken_as_resolved": "4%"}, "mean coordination number": {"bar": "missed, with an error in a change of 13% (15% among films), against a bar of 10% and 69% for predicting no change", "least_change_taken_as_resolved": "17%"}}}, "atoms_in_the_cell": {"Al": 20, "B": 6, "O": 63, "Si": 12}, "density_g_per_cm3": 2.475, "youngs_modulus_gpa": 81.742, "mean_coordination": 4.0, "mean_bond_length_angstrom": 1.691, "formation_energy_ev_per_atom": -3.005, "bulk_modulus_gpa": 55.421, "shear_modulus_gpa": 32.588, "failures": [], "structure_from_the_learned_potential": {"cubic_cell_side_angstrom": 10.966, "positions_angstrom": {"Al": [[8.626, 0.034, 2.057], [7.047, 1.373, 0.29], [4.739, 2.607, 3.426], [7.298, 8.71, 4.102], [1.282, 1.369, 10.911], [5.992, 4.316, 0.87], [6.237, 0.286, 3.393], [7.698, 6.467, 10.885], [0.198, 3.817, 0.348], [9.785, 10.284, 4.508], [0.556, 1.089, 2.644], [3.54, 1.598, 7.126], [8.068, 5.82, 2.825], [9.599, 10.527, 10.105], [1.741, 8.512, 3.985], [1.03, 5.483, 6.628], [1.688, 10.173, 6.07], [10.872, 7.123, 10.894], [0.2, 5.662, 3.996], [1.884, 5.957, 1.848]], "B": [[9.902, 8.027, 8.696], [2.934, 7.537, 6.466], [8.744, 8.141, 1.635], [0.782, 9.85, 0.773], [4.168, 6.283, 10.959], [4.341, 9.285, 2.765]], "O": [[5.203, 9.648, 9.492], [4.208, 7.338, 10.061], [9.156, 8.498, 4.841], [1.271, 2.04, 3.873], [1.093, 4.467, 5.114], [7.203, 3.715, 5.889], [0.358, 10.783, 10.633], [1.215, 6.981, 3.217], [9.392, 8.932, 9.584], [0.653, 5.586, 0.556], [4.082, 9.773, 1.477], [9.565, 8.127, 7.374], [9.947, 0.506, 3.084], [9.687, 5.43, 3.204], [5.316, 0.735, 0.134], [5.641, 9.531, 3.279], [1.027, 2.836, 9.895], [6.793, 0.826, 9.305], [7.872, 10.388, 3.817], [7.321, 5.404, 1.291], [0.744, 8.525, 0.585], [3.32, 6.336, 1.059], [7.872, 5.349, 9.581], [9.541, 3.781, 10.836], [0.461, 4.568, 7.958], [6.718, 7.858, 10.733], [4.173, 8.024, 6.694], [9.114, 9.404, 1.49], [5.032, 5.256, 10.772], [2.409, 2.821, 7.596], [6.879, 5.511, 4.01], [8.673, 0.59, 0.216], [9.707, 0.366, 5.873], [2.502, 6.333, 6.824], [10.855, 6.543, 5.635], [5.769, 5.892, 6.367], [8.298, 2.875, 8.632], [7.104, 0.949, 2.003], [9.216, 0.39, 8.459], [0.468, 2.252, 1.255], [8.378, 6.132, 6.059], [1.17, 10.534, 1.868], [4.506, 0.96, 2.702], [9.211, 7.154, 0.734], [3.471, 3.381, 4.27], [7.294, 1.258, 6.755], [10.892, 2.027, 7.603], [6.237, 7.703, 8.19], [2.935, 0.353, 6.09], [6.549, 8.275, 5.584], [0.659, 9.873, 4.511], [4.955, 2.491, 6.653], [7.012, 3.113, 10.854], [1.499, 4.48, 2.746], [6.052, 1.757, 4.446], [3.379, 8.703, 3.461], [10.7, 7.046, 9.176], [0.629, 10.407, 7.46], [7.91, 7.688, 2.657], [4.093, 0.926, 8.67], [5.323, 3.439, 2.107], [2.07, 8.42, 5.796], [2.879, 1.067, 0.457]], "Si": [[4.079, 0.398, 1.233], [7.892, 1.389, 8.22], [9.44, 7.338, 5.988], [5.216, 0.249, 9.48], [5.693, 7.483, 6.683], [0.992, 3.086, 8.215], [10.457, 0.529, 7.245], [1.907, 3.493, 4.024], [5.581, 8.08, 9.62], [8.243, 3.845, 9.937], [6.352, 2.354, 5.971], [7.05, 5.299, 5.58]]}}, "structure_relaxed_by_dft": {"cubic_cell_side_angstrom": 10.936, "positions_angstrom": {"Al": [[8.601, 0.048, 2.039], [7.026, 1.373, 0.28], [4.717, 2.58, 3.416], [7.273, 8.682, 4.086], [1.282, 1.362, 10.876], [5.967, 4.292, 0.862], [6.223, 0.271, 3.388], [7.674, 6.45, 10.861], [0.203, 3.798, 0.336], [9.75, 10.259, 4.485], [0.557, 1.092, 2.645], [3.533, 1.619, 7.096], [8.039, 5.797, 2.822], [9.571, 10.504, 10.076], [1.73, 8.484, 3.98], [1.021, 5.478, 6.626], [1.688, 10.164, 6.043], [10.847, 7.101, 10.861], [0.198, 5.638, 3.992], [1.866, 5.95, 1.848]], "B": [[9.856, 8.015, 8.672], [2.938, 7.526, 6.465], [8.725, 8.119, 1.632], [0.788, 9.82, 0.771], [4.153, 6.27, 10.931], [4.334, 9.231, 2.746]], "O": [[5.184, 9.632, 9.455], [4.19, 7.329, 10.029], [9.136, 8.477, 4.813], [1.26, 2.032, 3.886], [1.088, 4.455, 5.126], [7.213, 3.695, 5.863], [0.357, 10.752, 10.596], [1.188, 6.967, 3.21], [9.337, 8.912, 9.566], [0.647, 5.559, 0.552], [4.101, 9.723, 1.451], [9.518, 8.125, 7.348], [9.918, 0.515, 3.071], [9.648, 5.393, 3.215], [5.3, 0.737, 0.128], [5.632, 9.482, 3.276], [1.032, 2.825, 9.862], [6.774, 0.828, 9.278], [7.854, 10.358, 3.807], [7.298, 5.378, 1.29], [0.748, 8.493, 0.586], [3.305, 6.315, 1.061], [7.87, 5.353, 9.547], [9.52, 3.74, 10.792], [0.435, 4.569, 7.952], [6.689, 7.844, 10.741], [4.18, 8.005, 6.699], [9.086, 9.385, 1.487], [5.024, 5.247, 10.74], [2.397, 2.841, 7.544], [6.838, 5.492, 3.997], [8.657, 0.606, 0.213], [9.676, 0.369, 5.851], [2.494, 6.322, 6.818], [10.832, 6.533, 5.624], [5.761, 5.863, 6.374], [8.263, 2.871, 8.589], [7.071, 0.938, 1.991], [9.196, 0.391, 8.436], [0.487, 2.252, 1.256], [8.362, 6.111, 6.039], [1.172, 10.516, 1.865], [4.48, 0.932, 2.705], [9.19, 7.129, 0.731], [3.471, 3.366, 4.282], [7.273, 1.232, 6.723], [10.857, 2.031, 7.578], [6.25, 7.681, 8.191], [2.933, 0.379, 6.051], [6.549, 8.24, 5.575], [0.652, 9.847, 4.5], [4.958, 2.501, 6.648], [6.99, 3.111, 10.816], [1.503, 4.479, 2.766], [6.035, 1.746, 4.429], [3.357, 8.664, 3.432], [10.669, 7.035, 9.141], [0.638, 10.384, 7.442], [7.888, 7.657, 2.652], [4.062, 0.932, 8.636], [5.285, 3.398, 2.08], [2.087, 8.417, 5.782], [2.874, 1.053, 0.449]], "Si": [[4.07, 0.382, 1.224], [7.871, 1.379, 8.186], [9.416, 7.327, 5.966], [5.194, 0.262, 9.445], [5.697, 7.459, 6.687], [0.985, 3.091, 8.189], [10.429, 0.531, 7.223], [1.904, 3.484, 4.042], [5.569, 8.07, 9.607], [8.22, 3.839, 9.896], [6.345, 2.343, 5.949], [7.034, 5.279, 5.567]]}}, "run_times": ["melt and quench on the learned potential PET-MAD-S 1.6 (with VASP's single points, to correct its pressure), 6 runs (98 to 101 atoms): 6,701 to 7,264 s each on 4 vCPUs (AMD EPYC).", "r²SCAN+rVV10 relaxation in VASP, 6 runs (98 to 101 atoms): 234 to 454 s each on 16 vCPUs (AMD EPYC, Intel Xeon).", "r²SCAN response to a field in VASP, 4 runs (98 to 101 atoms): 705 to 1,541 s each on 16 vCPUs (AMD EPYC).", "r²SCAN+rVV10 force constants in VASP, 4 runs (98 to 101 atoms): 393 to 1,102 s each on 16 vCPUs (AMD EPYC).", "r²SCAN+rVV10 elastic constants in VASP, 6 runs (98 to 101 atoms): 515 to 1,179 s each on 16 vCPUs (AMD EPYC, Intel Xeon).", "HSE06 levels in VASP, 4 runs (98 to 101 atoms): 88 to 120 s each on 16 vCPUs (AMD EPYC, Intel Xeon).", "r²SCAN optical spectrum in VASP, 4 runs (98 to 101 atoms): 367 to 495 s each on 16 vCPUs (AMD EPYC, Intel Xeon)."]}